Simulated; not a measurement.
{"formula": "BaCaO2", "space_group": "Pnma", "property": "point defect", "of": {"defect": "La on Ba's site"}, "method": {"name": "r²SCAN supercell at one k-point, searched from several starting structures in PBEsol, relaxed in VASP, given its energies by single points in our DFT code, corrected for its size, and set against HSE06's band edges", "program": "VASP 6.6.1 for the supercells' structures, with our DFT code for their energies, our DFT code for the band edges and the permittivity, and pydefect 0.10.1 for the correction", "known_error": "Twenty donors' levels were 0.15 eV from measured ones on average, but the seven deeper than 0.1 eV were 0.4 off and the worst 1.4; formation energies were 0.5 eV off for Schottky and Frenkel pairs, nearly all in halides, and a like calculation of neutral oxygen vacancies was 0.8 eV off. All those tests but the oxygen vacancies' had VASP's energies for the supercells, and not our DFT code's. The cells weren't relaxed again in our DFT code, which would usually change the energies only slightly."}, "notes": ["Charges from +1 to −1 were calculated, in a supercell of 64 atoms whose images lie 9.7 Å apart. There, at one mean-value k-point, away from Γ, VASP relaxed ten defect structures with PBEsol, and then, with r²SCAN, the best at each charge that the defect held. A relaxation stops, often at its first step in the second functional, once it is predicted to gain under 4 meV more in the first or 8 meV in the second, and that gain is counted. One that runs out of steps may have up to 50 meV left. The size correction (after Kumagai and Oba) uses a static permittivity of 15.0 to 18.8 by axis.", "The remaining notes are on the crystal's structure and ground state.", "The gap in r²SCAN is typically 20 to 30% too narrow, by our tests."], "caution": "Some of these results are doubtful; see the notes after them.", "structure": {"cell": {"a": 6.256, "b": 3.713, "c": 12.127}, "sites": [["Ba", "4c", 0.0896, 0.25, 0.1421], ["Ca", "4c", 0.413, 0.25, 0.8926], ["O", "4c", 0.1561, 0.25, 0.752], ["O", "4c", 0.2158, 0.25, 0.4817]], "relaxed_in": "r²SCAN", "starting_structure": "a calculated one from the Materials Project"}, "values": {"host_band_gap_eV": 4.27, "stable_charges": [1, 0], "further_charges_may_be_stable": true, "transition_levels": [{"charges": "+1/0", "above_valence_band_eV": null, "below_conduction_band_eV": null}], "formation_energy_with_fermi_level_at_valence_band_top_eV": {"+1": -2.99, "0": null}, "formation_energy_with_fermi_level_in_mid_gap_eV": -0.86, "growth_for_these_energies": {"favours_the_defect": "most", "chemical_potentials_from_elements_at_0_K_eV": {"La": -1.06, "Ba": -0.06}, "in_equilibrium_with": ["the phases into which the crystal would decompose, in its place", "solid BaO from the Materials Project", "solid Ba₂O from our own calculations", "solid BaLa₂O₄ from the Materials Project"]}, "unpaired_electrons": {"+1": 0, "0": 1}}, "ground_state": {"method": "r²SCAN", "program": "our DFT code", "energy_above_hull_meV_per_atom": 59, "magnetic_order": "none"}, "notes_on_the_results": {"notes": ["Aligned by the mean electrostatic potential, HSE06's valence-band top lies 0.72 eV below r²SCAN's, and its conduction-band bottom 0.33 eV above r²SCAN's, whose gap is 3.22 eV with the supercell's settings. Unless it is said below, a deep level stays put while those edges move, so its depth changes by that edge's shift.", "The formation energies and levels are from single points in our DFT code with r²SCAN, at the same k-point, on the structures that VASP relaxed: the perfect cell's and the defect's at a charge of +1, and also as the trapped electron distorts it. The elements' energies are our DFT code's too, as the chemical potentials are. The structures, the spins, the orbitals that decide which states count and the relaxation that follows a capture are VASP's. So are r²SCAN's own gap and band edges above.", "It isn't known whether the defect can turn negative.", "At a charge of +1, it has 7 O at 2.42 to 2.92 Å, where Ba had 7 O at 2.73 to 2.95 Å. At a charge of 0 the defect has the localised electron. 22% of its orbital is on one Ba, with 14% on another Ba and 16% in all on two Ca nearby. The first Ba's 7 bonds to O, of 2.75 to 2.94 Å, change by between −0.01 and +0.06 Å.", "These energies put the crystal 59 meV per atom above its competing phases of other formulas, so it is taken as level with them, which narrows the chemical potentials' range or fixes them.", "The following capture's numbers are only for information, and aren't settled, since the energy of one of its two charges isn't. At a charge of 0 the defect can capture a hole from the valence-band top, which frees 4.07 eV. The atoms then move, by 1.7 amu^½ Å in mass-weighted distance, and give 0.59 eV to phonons, so the emission peaks at 3.48 eV. Of that relaxation, 0.31 eV is the correction for the cell's size, mostly for the ions' polarisation beyond it. The motion and its forces are only those within the cell. By the forces that set off that motion, the phonons' mean energy is 46 meV, and so the Huang–Rhys factor is 13. That makes the band 0.39 eV wide at half its height in the cold, and 0.46 eV at 300 K. The two states' parabolas cross 5.1 eV up, which is the classical barrier to capture without light. Any error in HSE06's gap passes into these energies.", "Where La has a partly filled d or f shell, its levels are less sure, since r²SCAN misplaces such a shell. At a charge of −1 the extra electrons spread widely from each of the search's usual starting structures that settled in PBEsol, whose conduction band lies too low. So four distorted starting structures were relaxed again at a k-point where that band lies 0.46 eV higher. None gave a settled structure with those electrons localised in the gap. A DX centre isn't ruled out.", "At a charge of 0 the electron is loosely trapped. In our tests such ones came out up to 1.1 eV deeper than in HSE06, so that charge's energy and levels aren't settled.", "These numbers aren't settled, and are only for information. With the Fermi level at the valence-band top, the formation energy came out at 1.08 eV at a charge of 0. A localised carrier's energy is from an orbital of the distorted cell without it, and moves with its band edge from r²SCAN to HSE06. Counted from the valence-band top, the runs put the level (+1/0) at 4.07 eV.", "O₂ is taken as no richer than at 1000 K and 1 bar, and all else is at 0 K. With the Fermi level less than 2.99 eV above the valence-band top its energy is below zero, so it would form until it had pushed the Fermi level back. No growth is in equilibrium with so unstable a crystal. Its own atoms' chemical potentials are on average 0.06 eV higher than those that are used, and one element's may be many times that, which would shift the formation energies, but not the levels.", "Only the nearest neighbours are listed, so longer bonds may be left out. HSE06 often makes so wide a gap too narrow, by a few tenths of an eV or, in the widest, by over 2 eV, so levels may lie further from one edge or both than is given, and one just inside the true gap may be missed. The edges' error also passes into the formation energies of charged states, and of those with a shallow or localised carrier."]}, "run_times": {"this_property": ["Our DFT code, r²SCAN single point (16 atoms, 30 k-points): 11 s on 4 vCPUs (AMD EPYC).", "Our DFT code, HSE06 single point with band energies (16 atoms, 30 k-points, bands at 1 k-point): 40 s on 16 vCPUs (AMD EPYC).", "Our DFT code, r²SCAN single point with band energies (16 atoms, 64 k-points, bands at 4 k-points): 14 s on 4 vCPUs (AMD EPYC).", "Our DFT code, r²SCAN DFPT Γ-point phonons, permittivity and Born charges with their ground state (16 atoms, 30 k-points, further k-points of its own for the field's response): 34 s on 16 vCPUs (AMD EPYC).", "pydefect, finite-size charge corrections, 17 runs: 2 to 4 s each on 4 vCPUs, summing to 44 s.", "Our DFT code, r²SCAN single point, 3 runs (64 atoms, 1 k-point): from 17 s to 50 s (charged cell) on 4 vCPUs (Intel Xeon), summing to 86 s.", "Our DFT code, r²SCAN single point with band energies (16 atoms, 64 k-points, bands at 14 k-points): 82 s on 4 vCPUs (Intel Xeon).", "Its runs, timed or not, include those on the perfect crystal, and any on an element, but not those behind its hull of competing phases."]}}